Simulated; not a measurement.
{"formula": "MoMn3N", "space_group": "Pm-3m", "property": "Bader charges", "method": {"name": "r²SCAN, with Bader's analysis of the density", "program": "our DFT code", "known_error": "In our tests on over 100 crystals, our DFT code's and VASP's mean charges of an element differed by 0.01 e in the median, and by about 0.3 e at most, in perchlorates, where our DFT code's match a calculation with all the electrons."}, "notes": ["A Bader charge is not an oxidation state: in a salt it's usually smaller, and in an alloy it also counts how the atoms share the space.", "Our own script averages the atoms' charges, and gives any maximum of the density on a bond between two like atoms of a non-metal or metalloid to those atoms.", "Electrons between the atoms, as in an electride, count as an atom's unless the density has a maximum there.", "The remaining notes are on the crystal's structure and ground state.", "r²SCAN can give a metal moments that are too large, or that the real one lacks, and can choose the wrong order."], "caution": "The crystal's structure or ground state is in some doubt; see the notes after the results.", "values": {"mean_charges_e": {"Mo": -0.15, "Mn": 0.57, "N": -1.58}, "mean_basin_volumes_Å3": {"Mo": 18.2, "Mn": 11.1, "N": 8.9}}, "structure": {"cell": {"a": 3.924}, "sites": [["Mo", "1a", 0, 0, 0], ["Mn", "3c", 0, 0.5, 0.5], ["N", "1b", 0.5, 0.5, 0.5]], "relaxed_in": "r²SCAN", "starting_structure": "a calculated one from the Alexandria database"}, "ground_state": {"method": "r²SCAN", "program": "our DFT code", "energy_above_hull_meV_per_atom": 196, "magnetic_order": "antiferromagnetic", "kind_of_order_is_decided_in_this_method": false}, "notes_on_the_results": {"notes": ["The remaining notes are on the crystal's structure and ground state.", "The magnetic order is undecided, since the lowest states are too close to rank with confidence.", "In its magnetic order, a distortion strains the crystal by up to 1.0% and shifts atoms by up to 0.02 Å, which is averaged out in the structure that is given."]}, "run_times": {"this_property": ["Our DFT code, r²SCAN single point with Bader charges (10 atoms, 810 k-points, spin-polarised): 40 s on 16 vCPUs (Intel Xeon)."]}}